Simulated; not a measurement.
{"material": "amorphous Zn₄₂Ge₂₅In₁₇Al₁₆ oxide", "family": "amorphous oxide semiconductors", "design": {"base": "Zn", "second": "Ge", "second_percent": 25, "third": "In", "third_percent": 17, "fourth": "Al", "fourth_percent": 16}, "nominal_atomic_percent": {"Al": 6.63, "Ge": 10.35, "In": 7.04, "O": 58.59, "Zn": 17.39}, "method": "One cell of this glass, which learned potentials quenched from the melt and DFT then relaxed. One cell's values scatter about the glass's. Springs kept the hot anions from pairing. So fast a quench leaves more disorder than a real glass has, and the composition may really crystallise or unmix. VASP then calculated the cells in r²SCAN+rVV10 at one k-point, without spin. A cell counts as relaxed if no force is over 0.15 eV/Å. A learned potential proposes how the ions follow a strain or a field, and directions in which it slides are pinned. That can leave one cell's modulus a fifth too high. The moduli are Voigt's averages, an upper bound. Neighbours are counted within 1.32 times the cation's usual distance to its three nearest anions, and their means are over the cations. The mean bond length averages each kind of bond's median. The formation energy is from the elements' crystals and molecules, whose runs had their own cutoff and k-meshes, with no correction. The electrons' responses are plain r²SCAN's. The spectrum is of independent electrons on a finer mesh, with the empty bands raised by HSE06's shift. Tauc's line is fitted where α is 30,000 to 200,000 per cm, and no gap is given where it ends well below the cells' lowest transitions. The index is at 633 nm, from ε∞ in a finite field, with that spectrum's dispersion.", "check_against_measurements": {"summary": "Against measurements on dense films and bulk glasses of oxides and oxynitrides, this method's mean error, and its root-mean-square error in a change, were: density 1% low and 5% (45 cases); Young's modulus 18% low and 21% (29 cases); index 1% high and 3% (34 cases); dielectric constant κ 3% low and 37% (76 cases); Tauc gap 13% low and 23% (31 cases, and 1 with no value). Over amorphous materials of all sorts, they were 1% high and 2% for 50 bond lengths, and 1% high and 13% for 53 coordination numbers. No formation energy or thermal conductivity was compared.", "properties": {"density": {"bar": "met", "least_change_taken_as_resolved": "12%"}, "Young's modulus": {"bar": "missed, with an error in a change of 21% (23% among films), against a bar of 11% and 64% for predicting no change", "least_change_taken_as_resolved": "26%"}, "refractive index": {"bar": "missed, with an error in a change of 4.1% among films, against a bar of 3.5% and 19% for predicting no change", "least_change_taken_as_resolved": "7%"}, "dielectric constant κ": {"bar": "missed, with an error in a change of 37% (45% among films), against a bar of 15% and 90% for predicting no change", "least_change_taken_as_resolved": "57%"}, "mean bond length": {"bar": "missed, with an error in a change of 2.7% among films, against a bar of 2% and 22% for predicting no change", "least_change_taken_as_resolved": "4%"}, "mean coordination number": {"bar": "missed, with an error in a change of 13% (15% among films), against a bar of 10% and 69% for predicting no change", "least_change_taken_as_resolved": "17%"}}}, "atoms_in_the_cell": {"Al": 7, "Ge": 10, "In": 7, "O": 58, "Zn": 17}, "density_g_per_cm3": 4.955, "youngs_modulus_gpa": 81.598, "mean_coordination": 4.561, "mean_bond_length_angstrom": 1.936, "formation_energy_ev_per_atom": -1.948, "bulk_modulus_gpa": 79.036, "shear_modulus_gpa": 30.724, "failures": [], "structure_from_the_learned_potential": {"cubic_cell_side_angstrom": 10.807, "positions_angstrom": {"Al": [[2.901, 10.644, 5.088], [9.104, 3.311, 2.463], [10.069, 9.328, 9.104], [5.395, 3.536, 5.555], [9.707, 1.944, 4.534], [0.035, 3.48, 10.567], [1.169, 0.575, 10.303]], "Ge": [[5.504, 10.677, 0.516], [4.112, 7.139, 1.686], [0.745, 5.638, 5.206], [2.77, 10.086, 2.062], [8.005, 4.072, 9.029], [8.086, 8.812, 0.466], [1.28, 2.58, 5.725], [2.972, 5.043, 7.212], [3.867, 4.153, 2.625], [7.795, 7.988, 4.791]], "In": [[8.406, 10.515, 3.072], [6.778, 5.316, 3.556], [6.539, 1.553, 8.43], [3.481, 1.898, 7.826], [6.342, 3.08, 0.62], [1.42, 5.311, 1.599], [9.009, 10.163, 6.285]], "O": [[9.257, 9.108, 1.735], [6.683, 4.706, 10.042], [10.758, 6.689, 0.968], [10.433, 3.787, 1.451], [4.506, 4.813, 6.399], [6.906, 4.394, 5.418], [10.158, 5.505, 6.212], [9.649, 4.477, 9.652], [4.458, 9.997, 5.559], [2.285, 3.489, 2.428], [0.635, 1.597, 4.282], [4.972, 3.584, 3.831], [7.697, 2.376, 9.993], [5.74, 7.492, 8.131], [3.96, 8.6, 2.755], [0.581, 6.62, 3.779], [5.371, 1.994, 6.447], [5.659, 1.305, 1.418], [0.489, 9.739, 10.266], [4.778, 2.624, 9.222], [5.738, 6.397, 2.165], [6.917, 9.486, 4.224], [3.312, 5.824, 2.843], [2.019, 6.325, 6.376], [8.241, 2.835, 7.657], [1.336, 9.109, 2.286], [7.89, 5.402, 7.765], [8.39, 0.869, 5.032], [3.852, 10.017, 0.615], [10.245, 7.622, 8.763], [1.628, 4.163, 10.572], [9.532, 9.134, 4.447], [7.549, 4.0, 2.079], [0.013, 1.859, 9.88], [8.247, 8.159, 6.511], [5.556, 10.575, 9.538], [2.583, 6.956, 0.719], [2.836, 8.419, 8.615], [1.75, 9.342, 5.427], [8.125, 7.084, 0.298], [8.36, 9.484, 9.681], [9.235, 1.538, 2.679], [2.436, 0.649, 9.078], [2.116, 3.473, 7.312], [3.031, 0.357, 3.414], [1.56, 4.12, 4.881], [1.805, 0.665, 1.131], [8.394, 6.729, 3.705], [4.993, 7.571, 0.13], [6.764, 9.676, 1.26], [4.545, 4.092, 0.994], [6.187, 7.092, 5.039], [3.418, 5.445, 8.818], [10.176, 10.57, 7.869], [9.361, 3.632, 4.191], [2.557, 1.331, 6.017], [7.112, 10.656, 7.3], [10.453, 2.366, 6.37]], "Zn": [[2.213, 8.331, 6.92], [8.728, 4.102, 6.083], [3.571, 9.939, 9.372], [1.539, 1.78, 2.63], [6.383, 6.255, 0.261], [6.656, 9.074, 8.332], [9.915, 1.741, 8.156], [5.023, 8.551, 4.361], [1.127, 8.233, 0.51], [9.273, 6.727, 7.406], [9.738, 6.366, 10.17], [6.208, 6.138, 6.875], [3.491, 3.979, 10.139], [0.63, 8.643, 4.022], [6.08, 0.219, 5.668], [4.18, 7.171, 9.247], [9.684, 7.191, 2.425]]}}, "structure_relaxed_by_dft": {"cubic_cell_side_angstrom": 10.799, "positions_angstrom": {"Al": [[2.859, 10.604, 5.109], [9.092, 3.329, 2.465], [10.083, 9.334, 9.084], [5.39, 3.505, 5.553], [9.717, 1.948, 4.525], [0.037, 3.498, 10.569], [1.172, 0.59, 10.312]], "Ge": [[5.483, 10.67, 0.502], [4.128, 7.143, 1.686], [0.76, 5.614, 5.177], [2.766, 10.075, 2.075], [8.005, 4.068, 9.017], [8.083, 8.828, 0.451], [1.288, 2.563, 5.751], [2.968, 5.036, 7.208], [3.855, 4.158, 2.637], [7.806, 7.992, 4.775]], "In": [[8.386, 10.526, 3.06], [6.762, 5.319, 3.572], [6.546, 1.544, 8.428], [3.491, 1.894, 7.841], [6.323, 3.093, 0.607], [1.405, 5.339, 1.63], [9.007, 10.163, 6.28]], "O": [[9.252, 9.13, 1.724], [6.681, 4.713, 10.025], [10.762, 6.709, 0.938], [10.407, 3.83, 1.449], [4.501, 4.786, 6.394], [6.898, 4.375, 5.424], [10.159, 5.512, 6.183], [9.653, 4.478, 9.629], [4.401, 9.928, 5.603], [2.269, 3.502, 2.423], [0.65, 1.588, 4.299], [4.959, 3.557, 3.833], [7.704, 2.371, 10.0], [5.717, 7.487, 8.097], [3.96, 8.609, 2.752], [0.603, 6.561, 3.719], [5.356, 1.97, 6.459], [5.63, 1.319, 1.394], [0.49, 9.749, 10.261], [4.79, 2.63, 9.235], [5.761, 6.42, 2.17], [6.893, 9.493, 4.229], [3.334, 5.839, 2.869], [2.022, 6.321, 6.359], [8.223, 2.826, 7.648], [1.331, 9.085, 2.273], [7.904, 5.403, 7.749], [8.417, 0.862, 5.014], [3.834, 10.005, 0.607], [10.273, 7.631, 8.732], [1.622, 4.194, 10.579], [9.499, 9.096, 4.433], [7.524, 3.998, 2.09], [0.015, 1.872, 9.893], [8.238, 8.161, 6.513], [5.547, 10.559, 9.512], [2.601, 6.945, 0.719], [2.802, 8.394, 8.626], [1.688, 9.312, 5.426], [8.144, 7.089, 0.312], [8.363, 9.474, 9.644], [9.24, 1.559, 2.677], [2.44, 0.654, 9.089], [2.11, 3.46, 7.329], [3.026, 0.342, 3.444], [1.602, 4.097, 4.893], [1.81, 0.668, 1.146], [8.392, 6.714, 3.687], [5.013, 7.588, 0.123], [6.765, 9.694, 1.252], [4.542, 4.116, 1.005], [6.197, 7.08, 5.032], [3.417, 5.44, 8.816], [10.187, 10.578, 7.854], [9.373, 3.644, 4.19], [2.545, 1.295, 6.052], [7.118, 10.648, 7.291], [10.439, 2.378, 6.376]], "Zn": [[2.182, 8.318, 6.925], [8.728, 4.101, 6.082], [3.556, 9.917, 9.36], [1.542, 1.783, 2.64], [6.397, 6.255, 0.268], [6.663, 9.05, 8.302], [9.911, 1.752, 8.166], [5.013, 8.525, 4.366], [1.157, 8.231, 0.474], [9.284, 6.733, 7.386], [9.757, 6.364, 10.132], [6.208, 6.114, 6.863], [3.476, 3.981, 10.149], [0.606, 8.593, 3.99], [6.022, 0.163, 5.696], [4.176, 7.165, 9.247], [9.607, 7.176, 2.342]]}}, "run_times": ["melt and quench on the learned potential PET-MAD-S 1.6 (with VASP's single points, to correct its pressure), 6 runs (99 to 104 atoms): 2,093 to 5,571 s each on 16 vCPUs (AMD EPYC, Intel Xeon).", "r²SCAN+rVV10 relaxation in VASP, 6 runs (99 to 104 atoms): 675 to 2,714 s each on 16 vCPUs (AMD EPYC, Intel Xeon).", "r²SCAN response to a field in VASP, 4 runs (99 to 104 atoms): 1,476 to 3,103 s each on 16 vCPUs (AMD EPYC, Intel Xeon).", "r²SCAN+rVV10 force constants in VASP, 4 runs (99 to 104 atoms): 1,589 to 1,900 s each on 16 vCPUs (AMD EPYC, Intel Xeon).", "r²SCAN+rVV10 elastic constants in VASP, 6 runs (99 to 104 atoms): 2,066 to 5,573 s each on 16 vCPUs (AMD EPYC, Intel Xeon).", "HSE06 levels in VASP, 4 runs (99 to 104 atoms): 231 to 422 s each on 16 vCPUs (AMD EPYC).", "r²SCAN optical spectrum in VASP, 4 runs (99 to 104 atoms): 1,080 to 2,707 s each on 16 vCPUs (AMD EPYC, Intel Xeon)."]}